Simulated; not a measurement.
{"formula": "Ag2TeS", "space_group": "C2", "property": "band gap", "method": {"name": "HSE06, without phonons or spin–orbit coupling, but for the values that name the coupling", "program": "dft", "known_error": "In our tests HSE06 closed several narrow gaps, of up to 0.3 eV, and an optical one of 0.75 eV. A zero can also be false where the real crystal has a lower symmetry."}, "notes": ["The calculation keeps the crystal's symmetry, so it could miss a gap that needs orbitals or charges to order, or atoms to pair."], "values": {"band_gap_eV": 0.0, "band_gap_with_spin_orbit_eV": 0.0}, "structure": {"cell": {"a": 6.482, "b": 4.498, "c": 6.68, "beta": 106.65}, "sites": [["Ag", "4c", 0.2472, 0, 0.2754], ["Te", "2a", 0, 0.3921, 0], ["S", "2b", 0, 0.1455, 0.5]], "relaxed_in": "r²SCAN", "starting_structure": "a calculated one from the Alexandria database"}, "ground_state": {"method": "r²SCAN", "program": "dft", "energy_above_hull_meV_per_atom": 58, "band_gap_eV": 0.0, "band_gap_with_spin_orbit_eV": 0.0, "magnetic_order": "none"}, "notes_on_the_results": {"notes": ["When HSE06 is made self-consistent with spin–orbit coupling, there is still no gap."]}, "run_times": {"this_property": ["HSE06 single point with band energies (4 atoms, 192 k-points, bands at 12 k-points): 27 s on 16 vCPUs (Intel Xeon).", "HSE06 single point (4 atoms, 192 k-points): 17 s on 16 vCPUs (Intel Xeon).", "r²SCAN+SOC single point with band energies (4 atoms, 300 k-points, with a search for the band edges over many further k-points): 15 s on 16 vCPUs (Intel Xeon).", "HSE06+SOC single point with band energies (4 atoms, 192 k-points, bands at 5 k-points): 3.8 min on 16 vCPUs (Intel Xeon).", "Together these used 77 vCPU-minutes."]}}